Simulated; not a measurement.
{"formula": "Ti2AlN", "space_group": "P6_3/mmc", "property": "the elastic constants, and the bulk, shear and Young's moduli, in HSE06", "method": {"name": "small strains in HSE06, starting from the crystal as relaxed in HSE06", "program": "dft", "run_in": "HSE06", "as_run": ["The DFT code strained the relaxed crystal in HSE06. Its stresses are corrected for a coarse k-mesh by runs of r²SCAN. r²SCAN has next to no gap there, so that correction is rough."], "in_general": "The crystal is relaxed in HSE06, with D3 dispersion if its ground state is in HSE06+D3 or has layers, chains or molecules, and strained slightly along each independent direction, in its magnetic order. Each cell's atoms are relaxed on a coarse k-mesh, and r²SCAN's change of stress on a fine one corrects for that, except in magnetic, correlated or nearly gapless insulators. The moduli are Hill's means at 0 K. The DFT code relaxes the crystal and each strained cell's atoms, and gives the stresses. Our own scripts combine them and fit the constants.", "caveats": ["Those differ slightly, which adds to the error of any difference between the runs, and can by itself fail a check."]}, "caution": "Some of these results are doubtful; see the notes after them.", "values": {"bulk_modulus_in_HSE06_in_GPa": 176, "shear_modulus_in_HSE06_in_GPa": 136, "Young's_modulus_in_HSE06_in_GPa": 325}, "structure": {"cell": {"a": 2.961, "c": 13.566}, "sites": [["Ti", "4f", "1/3", "2/3", 0.5856], ["Al", "2c", "1/3", "2/3", 0.25], ["N", "2a", 0, 0, 0]], "relaxed_in": "HSE06", "starting_structure": "a calculated one from the Materials Project"}, "notes_on_the_results": {"notes": ["The DFT code strained the relaxed crystal in HSE06. Its stresses are corrected for a coarse k-mesh by runs of r²SCAN. r²SCAN has next to no gap there, so that correction is rough.", "Elastic constants in GPa (atoms relaxed under strains of about 2%, x along a and y in the plane of a and b): C₁₁ = 362, C₁₂ = 75.7, C₁₃ = 97.5, C₃₃ = 319, C₄₄ = 141.", "A polycrystal, by Hill's mean: bulk modulus 176 GPa, shear modulus 136 GPa, Young's modulus 325 GPa, Poisson's ratio 0.19.", "With 300 k-points on the coarse mesh in place of 162, the bulk and shear moduli are 176 and 136 GPa, and single strains' stiffnesses move by up to 2%.", "Held at the hybrid's lattice and not its own, and with its atoms relaxed, r²SCAN gives a bulk modulus of 178 GPa and a shear modulus of 135 GPa."], "on_the_method": {"caveats": ["With 300 k-points on the coarse mesh in place of 162, the bulk and shear moduli are 176 and 136 GPa, and single strains' stiffnesses move by up to 2%."]}}, "run_times": {"this_calculation": ["r²SCAN relaxation in a fixed cell for the elastic constants, 5 runs (8 atoms, 2,645 k-points): from 7 s (2 steps) to 71 s (5 steps) on 16 vCPUs, summing to 2.8 min.", "HSE06 relaxation in a fixed cell for the elastic constants, 4 runs (8 atoms, 162 k-points): from 35 s (3 steps) to 2.7 min (6 steps) on 16 vCPUs (AMD EPYC), summing to 6.7 min.", "r²SCAN single point for the elastic constants, 8 runs (8 atoms): from 10 s (162 k-points) to 20 s (300 k-points) on 4 vCPUs (Intel Xeon), summing to 1.9 min.", "r²SCAN single point for the elastic constants, 2 runs (8 atoms, 2,645 k-points): 24 to 25 s each on 4 vCPUs (Intel Xeon).", "r²SCAN single point for the elastic constants, 2 runs (8 atoms, 2,645 k-points): 12 to 13 s each on 16 vCPUs (AMD EPYC).", "HSE06 single point for the elastic constants, 4 runs (8 atoms, 300 k-points): 23 to 74 s each on 16 vCPUs, summing to 3.2 min.", "Together these used 3.7 vCPU-hours."]}}